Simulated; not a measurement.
{"formula": "Na4HgP2", "space_group": "R-3m", "property": "lattice thermal conductivity", "of": {"temperature_K": 300}, "method": {"name": "the phonons' Boltzmann equation with three-phonon, four-phonon and isotope scattering, and wave-like tunnelling between branches, on forces from r²SCAN+rVV10", "program": "The DFT code, phono3py 4.13 and FourPhonon 1.3, with our own scripts for the force constants", "known_error": "In our test of r²SCAN near 300 K on 44 crystals that are bonded in three dimensions, it lay typically 13% above single crystals' measured values and 50% above polycrystals', and one in ten was off by a factor of 2."}, "notes": ["The conductivity is a mean over directions, for the perfect lattice as it is at 0 K, whether or not that survives to this temperature.", "The force constants were fitted to the forces in 114 randomly displaced supercells, with Born charges found by perturbation theory with r²SCAN.", "The strongest bonds set the cubic forces' share, which says little of a loosely held atom.", "The carriers' medians are weighted by the heat that each mode carries, and that of the free path needn't be the product of the other two. These medians follow whichever modes still carry the heat, so more scattering can raise them.", "Branches are counted from the lowest at each wavevector.", "The phonons' mesh has 1,521 wavevectors, and a listed mode's share of the heat is that of all its equivalent wavevectors together. The modes nearest Γ also stand for the longer waves that the mesh misses, so their shares, and those of the lowest frequencies, depend on the mesh.", "Tunnelling between branches is in the conductivity, and is left out of the shares of the heat and of the medians.", "An element's sites are numbered in the order in which the structure lists them.", "Wavevectors q are in the reciprocal axes of the conventional cell.", "The values leave out spin–orbit coupling.", "The remaining notes are on the crystal's structure and ground state.", "Without spin–orbit coupling, a narrow gap in r²SCAN+rVV10 of a compound of Sb, Te, Hg or Tl can be too wide as well as too narrow."], "values": {"conductivity_W_per_m_K": 2.4, "conductivity_by_axis_W_per_m_K": {"a": 2.6, "b": 2.6, "c": 2.2}, "isotopically_pure_conductivity_W_per_m_K": 2.4, "conductivity_in_100_nm_grains_W_per_m_K": 1.8, "conductivity_by_axis_within_one_100_nm_grain_W_per_m_K": {"a": 2.0, "b": 2.0, "c": 1.5}, "frequency_below_which_heat_is_carried_in_100_nm_grains_cm-1": {"50%": 55, "90%": 166}, "percent_of_heat_by_the_lowest_three_branches_in_100_nm_grains": 51, "lattice_thermal_diffusivity_mm2_per_s": 1.6, "isochoric_heat_capacity_MJ_per_m3_K": 1.52, "heat_carriers": {"median_free_path_nm": 19, "median_speed_km_per_s": 2.1, "median_lifetime_ps": 11, "percent_of_heat_capacity_that_carries_half_the_heat": 1.6}, "frequency_below_which_heat_is_carried_cm-1": {"50%": 38, "90%": 154}, "percent_of_heat_by_frequency_cm-1": {"0 to 20": 17, "20 to 40": 36, "40 to 60": 13, "60 to 80": 6, "80 to 100": 5, "100 to 120": 6, "120 to 140": 3, "140 to 160": 5, "160 to 180": 3, "180 to 200": 2, "over 200": 3}, "percent_of_heat_by_branch": {"1": 22, "2": 19, "3": 22, "4": 5, "5": 4, "6": 4, "7 to 21": 23}, "modes_that_carry_the_most_heat": [{"branch": 3, "at": "q = (1/13, 0, 0)", "equivalent_wavevectors": 6, "frequency_cm-1": 22, "speed_km_per_s": 3.3, "lifetime_ps": 45, "percent_of_heat": 3.8}, {"branch": 2, "at": "q = (1/13, 0, 0)", "equivalent_wavevectors": 6, "frequency_cm-1": 14, "speed_km_per_s": 2.2, "lifetime_ps": 83, "percent_of_heat": 3.3}, {"branch": 3, "at": "q = (0, 1/13, 1/3)", "equivalent_wavevectors": 6, "frequency_cm-1": 27, "speed_km_per_s": 3.3, "lifetime_ps": 34, "percent_of_heat": 2.4}, {"branch": 2, "at": "q = (0, 1/13, 1/3)", "equivalent_wavevectors": 6, "frequency_cm-1": 19, "speed_km_per_s": 2.7, "lifetime_ps": 49, "percent_of_heat": 2.2}, {"branch": 3, "at": "q = (0, 0, 1/3)", "equivalent_wavevectors": 2, "frequency_cm-1": 20, "speed_km_per_s": 4.5, "lifetime_ps": 57, "percent_of_heat": 2.2}, {"branch": 3, "at": "q = (1/13, 0, 1/3)", "equivalent_wavevectors": 6, "frequency_cm-1": 25, "speed_km_per_s": 3.2, "lifetime_ps": 33, "percent_of_heat": 2.2}, {"branch": 1, "at": "q = (1/13, 0, 0)", "equivalent_wavevectors": 6, "frequency_cm-1": 9, "speed_km_per_s": 1.6, "lifetime_ps": 110, "percent_of_heat": 2.1}, {"branch": 1, "at": "q = (1/13, 0, 1/3)", "equivalent_wavevectors": 6, "frequency_cm-1": 17, "speed_km_per_s": 2.2, "lifetime_ps": 63, "percent_of_heat": 2.0}], "heat_capacity_weighted_anharmonic_linewidth_percent_of_frequency": 3.7, "cubic_forces_at_classical_thermal_displacements_percent_of_harmonic": 25, "four_phonon_percent_of_heat_carrying_phonons_scattering": 10, "tunnelling_percent_of_conductivity": 7}, "structure": {"cell": {"a": 4.949, "c": 25.442}, "sites": [["Na", "6c", 0, 0, 0.2066], ["Na", "6c", 0, 0, 0.4019], ["Hg", "3a", 0, 0, 0], ["P", "6c", 0, 0, 0.0937]], "relaxed_in": "r²SCAN+rVV10", "starting_structure": "a measured one from the Crystallography Open Database"}, "ground_state": {"method": "r²SCAN+rVV10", "program": "dft", "energy_above_hull_meV_per_atom": 0, "magnetic_order": "none"}, "notes_on_the_results": {"notes": ["The conductivity would be 12% higher without four-phonon scattering, and 2% lower in the relaxation-time approximation.", "Our own correction for the longest sound waves, which phono3py's mesh samples poorly, gives 10% of the conductivity.", "The grains' walls are taken to scatter every phonon. The conductivity in grains includes 0.18 W/(m K) of tunnelling, which was calculated again with the walls' scattering added to the modes' widths. The values by axis within one grain include tunnelling.", "Tunnelling isn't calculated again for the mean values without four-phonon scattering and with one isotope of each element, but is held at 0.18 W/(m K).", "By the fitted force constants, the lowest optical mode at Γ is 54 cm⁻¹, moving the atoms mostly perpendicular to c, with 51% of its kinetic energy on Na (28% on Na2 and 23% on Na1) and 49% on P; and the lowest mode of the waves that double the cell, at q = (0, 0, 3/2), is 29 cm⁻¹, moving the atoms mostly perpendicular to c, with 56% of its kinetic energy on Na (31% on Na1 and 24% on Na2) and 44% on P. Under 40 cm⁻¹ the fit can be off by tens of cm⁻¹, and can hide a weak instability. A mode can be low because its atoms are heavy, so these shares needn't show which atom is held most loosely.", "A separate calculation of its harmonic spectrum, by frozen waves, found no imaginary mode at its own wavevectors."]}, "run_times": {"this_property": ["Drawing of randomly displaced supercells: 1 s on 4 vCPUs (Intel Xeon).", "r²SCAN+rVV10 single point, 62 runs: from 6 s to 13 s (both of those: 35 atoms, 8 k-points) on 16 vCPUs (AMD EPYC), summing to 8.6 min.", "r²SCAN+rVV10 single point, 56 runs: from 7 s (21 atoms, 2×2×2 k-mesh) to 18 s (28 atoms, 2×2×2 k-mesh) on 4 vCPUs (AMD EPYC), summing to 12 min.", "r²SCAN DFPT permittivity and Born charges with their ground state (7 atoms, 196 k-points, further k-points of its own for the field's response): 16 s on 16 vCPUs (AMD EPYC).", "phono3py and FourPhonon, phonon Boltzmann transport with three-phonon scattering and randomly sampled four-phonon processes, after a fit of force constants to given forces (7 atoms, 1,521 three-phonon q-points): 4.3 min on 16 vCPUs (AMD EPYC).", "Together these used 4.3 vCPU-hours."]}}